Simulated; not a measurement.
{"formula": "NaZnRhF6", "space_group": "P-31c", "property": "Bader charges", "method": {"name": "r²SCAN, with Bader's analysis of the density", "program": "our DFT code", "known_error": "In our tests on over 100 crystals, our DFT code's and VASP's mean charges of an element differed by 0.01 e in the median, and by about 0.3 e at most, in perchlorates, where our DFT code's match a calculation with all the electrons."}, "notes": ["A Bader charge is not an oxidation state: in a salt it's usually smaller, and in an alloy it also counts how the atoms share the space.", "Our own script averages the atoms' charges, and gives any maximum of the density on a bond between two like atoms of a non-metal or metalloid to those atoms.", "The remaining notes are on the crystal's structure and ground state.", "In our tests on compounds of Rh, Ir, Pd, Pt or Au with oxygen or a halogen, the gap in r²SCAN was typically 30 to 50% narrower than HSE06's, which may itself be too wide."], "values": {"mean_charges_e": {"Na": 0.92, "Zn": 1.51, "Rh": 1.66, "F": -0.68}, "mean_basin_volumes_Å3": {"Na": 8.3, "Zn": 8.8, "Rh": 12.1, "F": 14.5}}, "structure": {"cell": {"a": 5.289, "c": 9.59}, "sites": [["Na", "2b", 0, 0, 0], ["Zn", "2c", "1/3", "2/3", 0.25], ["Rh", "2d", "2/3", "1/3", 0.25], ["F", "12i", 0.0077, 0.3582, 0.6394]], "relaxed_in": "r²SCAN", "starting_structure": "a calculated one from the Alexandria database"}, "ground_state": {"method": "r²SCAN", "program": "our DFT code", "energy_above_hull_meV_per_atom": 0, "magnetic_order": "none"}, "run_times": {"this_property": ["Our DFT code, r²SCAN single point with Bader charges (18 atoms, 196 k-points): 19 s on 4 vCPUs (Intel Xeon)."]}}